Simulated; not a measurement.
{"title": "Selective deposition: binding and first reactions of MoO₂Cl₂ [dichlorodioxomolybdenum] on Si(100)-(2×1), with one NH₂ and one H on each dimer, and every NH₂ on the same side of the row", "notation": "A star marks what is bound to the surface. ·H marks a molecule or ligand that has taken up a hydrogen.", "series": [{"series": "Selective deposition: MoO₂Cl₂ [dichlorodioxomolybdenum] on each surface", "what_changes": "the surface"}, {"series": "Selective deposition: each precursor on Si(100)-(2×1), with one NH₂ and one H on each dimer, and every NH₂ on the same side of the row", "what_changes": "the precursor"}], "method": {"slab": "The slab was cut from the bulk crystal, with 7 atomic layers and an H-capped back. The lowest 2 layers and their H are held. The top's arrangement is the lowest in DFT of several that annealing with the learned potential PET-MAD-S proposed. For this record DFT relaxed all but the 32 held atoms of the slab's 88 (Si₅₆N₄H₂₈), in a periodic cell of 10.87 by 10.87 Å at 90° (1.18 nm²) that is 30 Å high.", "dft": "Plane-wave PAW DFT, with a cutoff of 540 eV (around which the plane waves fade out), a 2×2 mesh of k-points shifted from Γ by 0.5 and 0.5 of a step, Gaussian smearing of 0.01 eV and a dipole correction. Each gas is one molecule in a box, at the same cutoff. Structures were converged on r²SCAN+rVV10's own forces, to 0.03 eV/Å unless a doubt says otherwise, by our optimiser, in which a learned potential only chooses the next point. Each energy is then a single point with a search for lower electronic states, magnetic ones included. The values in HSE06-D3(BJ), optB88-vdW, rev-vdW-DF2 and ωB97M-V are such single points on r²SCAN+rVV10's structures, and not those methods' own minima or saddles. ωB97M-V was run only where r²SCAN+rVV10 gives the slab a gap of over 1.2 eV in all the states concerned.", "search_for_poses": "Poses of the whole molecule were proposed by the learned potential PET-MAD-S 1.6.0 and another learned potential, from 208 starts and by brief heating. DFT relaxed 7 of the lowest. The bound state is the lowest that stayed whole, of those and of the reactions' own starts, and a lower one may exist.", "search_for_reactions": "The sorts of reaction were chosen by rule, from the molecule's groups and the face's sites. Each was searched with the potential PET-MAD (PET-MAD-S 1.6, learned from r²SCAN without spin), with D3(BJ) added, from many docked starts at a few sites of each kind and from the lowest poses, by climbing from half-made bonds and by driving them. A second search with a learned potential proposed further paths. DFT followed the likeliest paths of the likeliest sorts, going by their tops and by how firmly their products are held. A product is its own path's, and a lower one may lie at another site. A saddle has a negative curvature in DFT, and was followed down on both sides. No barrier was searched for between the gas, the bound state and a path's own start. A lower path, or another reaction altogether, may exist.", "warnings": "The optimiser's points go through the program's interface for dynamics, which can warn of a trajectory's energy whenever the search jumps to an unrelated structure. A real change of electronic state at a given structure shows against its single point, and is then listed as a doubt.", "states": "All of these are r²SCAN+rVV10's, unless a key names another method. An atom's number is its place in the cell, and a bonded neighbour is any atom within about 1.3 times the sum of the covalent radii, which at a saddle can be a mere contact. Energies count from the surface before the step, with any arriving gas far away. An imaginary wavenumber is from DFT's curvature along a direction that the optimiser's model gave, so its size is a lower limit. Bader's charges are left out where their basins were doubtful, and on a slab with covalent bonds between like atoms, where their signs can mislead. Löwdin's are on another scale, and are too positive by the electrons that their orbitals miss, as their mean shows. Atoms' moments are Hirshfeld's. A slab's gap and edges are those of the whole thin slab at its k-points, surface states and underside included, so they aren't the material's own. Those points omit Γ, so they can overstate even the slab's gap, and serve only to compare states. Where a molecule has no bound empty level, its LUMO is a state of its box. The dipole is the whole cell's, and is positive where its positive end is on top. Lists of vibrations hold the other atoms still, and so can give a smaller imaginary one. Positions are those of the molecule and the atoms that hold it, with the vacuum along +z."}, "known_errors": ["This method's transition states missed our check against measurements: r²SCAN+rVV10 put 18 of 19, mostly of small molecules on silicon and metals, lower against the gas than experiments do, and was off by 0.38 eV on average (76% of their mean size, or 3.7 decades in a rate at 250 °C), and rev-vdW-DF2 by 0.30 eV (59%). A second check judged r²SCAN+rVV10's mean errors by pass marks that we fixed beforehand. Its measurements are mostly of small molecules, and its desorptions mostly of weakly bound ones, near 200 K. The 55 free-energy barriers to desorption from metals were 22% off, mostly too high, which passes, but is no better than guessing one value for all (rev-vdW-DF2 was 30% off, mostly too low, and misses). Without Au and Ag r²SCAN+rVV10's error is 32%, which would miss. The 31 on bare oxides and graphite were 18% off, which passes (rev-vdW-DF2 was 29% off, and misses). The 20 prefactors of desorption were 1.5 decades off, mostly too high, which only just passes, but is no better than guessing one value for all. The 16 free-energy barriers to a first reaction on metals were 26% off, mostly too low, which misses (rev-vdW-DF2 was 26% off, mostly too low, and misses). The 14 free-energy barriers to a layer's decomposition on metals were 51% off, mostly too high, which misses, and is no better than guessing one value for all (rev-vdW-DF2 was 50% off, and misses). The worst was four times too high, in a perfect layer that left its fragments no free site, and 3 more layers gave no value. The 10 chances that a precursor reacts at a collision were 4.2 decades off, too high in 8, which misses, and is no better than guessing one value for all (rev-vdW-DF2 was 4.0 decades off, too high in 8, and misses). About half of those references are our estimates from the dose that saturates a face, whereas the calculation is for its best site. The 12 chances that H₂ or CH₄ reacts at a collision with a metal were 1.6 decades off, too high in 12, which passes (rev-vdW-DF2 was 1.0 decades off, too high in 10, and passes). The 43 full layers' densities were 27% off, which misses. On metals the outcome was right for 42 of 43 molecules that react on heating, and 18 of 27 that leave whole, which misses. Another 5 of its slowest cases hadn't ended. No rate was checked for a precursor of Mo, Ru or Hf, on a native oxide, or for any precursor on a layer.", "In r²SCAN+rVV10, 39 bound states moved by 0.02 eV on average (1% of the binding), and by 0.2 eV at most. The tops of 34 fastest reactions moved by 0.11 eV (11% of the barrier): four were lower by 0.1 to 0.5 eV, and three were higher, the worst by 0.8 and 1.2 eV. Once a slower reaction's top fell by 0.5 eV, which made it the fastest. Both searches share their potentials and their rules for sites, so they can miss the same path.", "Outside the rates, energies are electronic ones, extrapolated to no smearing, with no zero-point, thermal or entropy terms and no spin–orbit coupling. They hold for this slab and coverage, and the slab's size wasn't varied for this case.", "The face is one ideal slab, without steps, defects or impurities other than any that its description names, and it carries one such molecule in each cell.", "These are calculated steps on ideal slabs, and no forecast of whether or where a film grows, even where the methods agree. A rule that we built on such steps called 22 of 50 published cases of selective deposition rightly (44%), where always saying “no selectivity” gets 25."], "doubts": ["Some of these results are doubtful; see the notes after them."], "binding": {"value": {"quantity": "adsorption energy, which is negative where it binds. With its sign turned it's the barrier to desorption, if none lies in the way of adsorption", "eV": {"r²SCAN+rVV10": -1.23, "HSE06-D3(BJ)": -1.35, "optB88-vdW": -1.22, "rev-vdW-DF2": -1.08, "ωB97M-V": -1.29}, "agreement": "The slab's 5 methods with dispersion agree on the sign, and span 0.27 eV, or 22% of r²SCAN+rVV10's value."}, "relaxed_poses_above_the_lowest_in_r²SCAN+rVV10_eV": "0.00 (it reacted), 0.00 (it reacted), 0.46 (it reacted), 0.49 (it reacted), 1.20, 1.21, 1.24. These are the relaxations' own energies, before any search for a lower magnetic state.", "held_by": "2 bonds between its Mo and the face's N and 2 hydrogen bonds between its Cl and the face's H", "shortest_distances_Å": {"its Mo to the face's N": 2.34, "its Cl to the face's H": 2.45}, "its_most_stretched_bond": "Mo–Cl, by 8%", "states": {"the surface alone": {"bonded_neighbours_Å": {"N83": "H85 1.01, H84 1.01, Si55 1.74", "N86": "H88 1.01, H87 1.01, Si56 1.74"}, "loewdin_charges_e": {"N83": -0.86, "N86": -0.86, "mean of all atoms": 0.04}, "gap_eV": {"r²SCAN+rVV10": 1.51, "HSE06-D3(BJ)": 1.96}, "band_edges_from_the_vacuum_eV": {"r²SCAN+rVV10": {"highest_filled": -4.52, "lowest_empty": -3.01}, "HSE06-D3(BJ)": {"highest_filled": -4.82, "lowest_empty": -2.86}}, "dipole_e_Å": 0.43}, "the free molecule": {"bonded_neighbours_Å": {"Mo89": "O91 1.68, O90 1.68, Cl93 2.25, Cl92 2.25"}, "loewdin_charges_e": {"Mo89": 1.56, "mean of all atoms": 0.04}, "homo_lumo_gap_eV": {"r²SCAN+rVV10": 4.18, "HSE06-D3(BJ)": 5.28}}, "the bound molecule": {"bonded_neighbours_Å": {"N83": "H85 1.02, H84 1.02, Si55 1.77, Mo89 2.58", "N86": "H87 1.02, H88 1.02, Si56 1.80, Mo89 2.34", "Mo89": "O90 1.68, O91 1.71, Cl93 2.31, Cl92 2.42, N86 2.34, N83 2.58"}, "loewdin_charges_e": {"N83": -0.83, "N86": -0.77, "Mo89": 1.57, "mean of all atoms": 0.04}, "gap_eV": {"r²SCAN+rVV10": 1.28, "HSE06-D3(BJ)": 1.9}, "dipole_e_Å": -0.32}}, "vibrations": {"method": "r²SCAN+rVV10, harmonic, with imaginary wavenumbers written as negative", "moving_atoms": "H4Cl2MoN2O2", "zero_point_energy_less_the_reactants_eV": 0.1, "wavenumbers_per_cm": [3517, 3478, 3437, 3401, 1581, 1579, 1003, 957, 948, 913, 898, 810, 616, 602, 590, 493, 395, 379, 368, 318, 290, 251, 234, 211, 185, 165, 138, 100, 79, 69, 65, 44, 16]}, "positions_Å": "Si55 -2.22 -0.50 14.94; Si56 0.52 2.20 14.90; N83 -2.65 0.08 16.55; H84 -3.02 -0.66 17.15; H85 -3.35 0.82 16.55; N86 -0.01 2.69 16.55; H87 -0.75 3.38 16.53; H88 0.76 3.12 17.06; Mo89 -0.78 1.05 18.04; O90 0.35 1.70 19.11; O91 0.11 0.03 17.00; Cl92 -2.53 2.73 18.08; Cl93 -1.86 -0.37 19.51"}, "reactions": [{"sort": "a reaction in which the face's Si–Si bond parts", "equation": "MoO₂Cl₂ → MoOCl₂* + O*", "outcome": "All the structures that it had calculated, on any proposed path, were then linked to their near neighbours. The top that is given is the highest structure on the lowest such chain from the whole molecule to a product of this sort, perhaps at another site. That product lies at about -2.4 eV in r²SCAN+rVV10, but the products that are given are the first search's. Any doubts or notes on a saddle or a path are the first search's. The product has a lower form, which a learned potential found and DFT relaxed, and the way to it wasn't calculated. The reaction energy is that form's.", "doubts": ["Its top is the highest structure on the lowest way through all that DFT's search calculated, and may be no true saddle.", "Some of these results are doubtful; see the notes after them."], "values": [{"quantity": "barrier, from the bound molecule to the approximate top", "eV": {"r²SCAN+rVV10": 0.51, "HSE06-D3(BJ)": 0.59, "optB88-vdW": 0.48, "rev-vdW-DF2": 0.45}, "agreement": "The slab's 4 methods with dispersion span 0.14 eV, or 27% of r²SCAN+rVV10's value."}, {"quantity": "energy of the approximate top, from the reactants apart", "eV": {"r²SCAN+rVV10": -0.71, "HSE06-D3(BJ)": -0.76, "optB88-vdW": -0.74, "rev-vdW-DF2": -0.63}, "agreement": "The slab's 4 methods with dispersion agree on the sign, and span 0.13 eV, or 18% of r²SCAN+rVV10's value."}, {"quantity": "reaction energy with all the products on the surface, from the reactants apart", "eV": {"r²SCAN+rVV10": -2.43, "HSE06-D3(BJ)": -2.93, "optB88-vdW": -2.26, "rev-vdW-DF2": -2.05}, "agreement": "The slab's 4 methods with dispersion agree on the sign, and span 0.88 eV, or 36% of r²SCAN+rVV10's value."}], "notes": ["Where two minima follow each other on the path, the saddle between them wasn't located. They can differ in conformation or in bonding.", "HSE06-D3(BJ)'s values are less sure, since the program warned of the saddle (dispersion reference change).", "In optB88-vdW the atoms' moments differ much from r²SCAN+rVV10's in the saddle.", "In rev-vdW-DF2 the atoms' moments differ much from r²SCAN+rVV10's in the saddle."], "states": [{"state": "the approximate top", "lengths_Å": {"O91–Si49": 1.8, "O91–Si52": 2.41, "Si49–Si52": 2.6, "Mo89–O91": 1.87}, "bonded_neighbours_Å": {"Si49": "O91 1.80, N73 1.81, Si48 2.34, Si41 2.45, Si52 2.60", "Si52": "H80 1.49, Si44 2.35, Si43 2.36, Si49 2.60", "Mo89": "O90 1.67, O91 1.87, Cl92 2.32, Cl93 2.33, N86 2.33, N73 2.48", "O91": "Si49 1.80, Mo89 1.87"}, "loewdin_charges_e": {"Si49": 0.72, "Si52": 0.21, "Mo89": 1.49, "O91": -0.65, "mean of all atoms": 0.04}, "moments_muB": {"cell": 0.0, "Mo89": 0.31}, "gap_eV": {"r²SCAN+rVV10": 0.52, "HSE06-D3(BJ)": 0.89}, "dipole_e_Å": -0.19}, {"state": "the settled product", "bonded_neighbours_Å": {"Si49": "O91 1.66, N73 1.78, Si48 2.32, Si41 2.33", "Si52": "H80 1.48, O91 1.67, Si43 2.36, Si44 2.37", "Mo89": "O90 1.65, N73 2.20, N86 2.36, Cl92 2.35, Cl93 2.39", "O91": "Si49 1.66, Si52 1.67"}, "loewdin_charges_e": {"Si49": 0.92, "Si52": 0.72, "Mo89": 1.15, "O91": -0.79, "mean of all atoms": 0.04}, "gap_eV": {"r²SCAN+rVV10": 0.47, "HSE06-D3(BJ)": 1.07}, "dipole_e_Å": -0.55}], "vibrations_at_its_top": {"method": "r²SCAN+rVV10, harmonic, with imaginary wavenumbers written as negative", "moving_atoms": "H5Cl2MoN2O2Si", "zero_point_energy_less_the_reactants_eV": 0.07, "wavenumbers_per_cm": [3543, 3489, 3463, 3420, 2110, 1576, 1561, 1021, 956, 938, 834, 777, 693, 686, 578, 560, 556, 542, 494, 454, 405, 387, 358, 345, 324, 271, 246, 231, 223, 181, 169, 135, 125, 104, 80, 74, 52, 25, -176]}, "positions_Å": {"the approximate top": "Si41 4.13 6.66 13.83; Si43 4.03 1.45 13.73; Si44 6.75 4.16 13.71; Si48 1.41 3.99 13.57; Si49 3.00 4.86 15.05; Si52 5.01 3.20 14.97; N73 2.03 5.72 16.30; H80 5.51 2.75 16.30; N86 0.23 2.94 16.55; Mo89 2.06 3.71 17.76; O90 2.13 2.24 18.53; O91 2.89 3.40 16.11; Cl92 3.85 4.88 18.65; Cl93 0.38 4.87 18.89", "the settled product": "Si41 4.19 6.79 13.69; Si43 4.05 1.39 13.73; Si44 6.72 4.14 13.76; Si48 1.38 4.01 13.65; Si49 2.95 5.21 14.86; Si52 5.12 3.00 15.08; N73 2.16 5.91 16.29; H80 5.72 2.43 16.31; N86 0.51 2.77 16.67; Mo89 2.11 4.19 17.67; O90 0.88 4.73 18.63; O91 3.93 4.07 15.56; Cl92 3.05 2.10 18.20; Cl93 4.03 5.34 18.48"}, "notes_on_the_results": {"doubts": ["The single point of the saddle, whose energy is the one used, lies 0.07 eV below the run that made its structure, so the two are probably in different electronic states.", "The single point of intermediate 2, whose energy is the one used, lies 0.13 eV below the run that made its structure, so the two are probably in different electronic states.", "The single point of the path's end, whose energy is the one used, lies 0.14 eV below the run that made its structure, so the two are probably in different electronic states."]}}, {"sort": "addition of the face's N–H to its oxo ligand", "equation": "N–H* + MoO₂Cl₂ → N–MoOCl₂(OH)*", "reacting_bonds": {"where_the_path's_search_began": "at an NH₂ bonded to one Si, with that group's own hydrogen", "bonds_to_form": ["H87–O90", "Mo89–N86"], "bonds_to_break": ["N86–H87"]}, "outcome": "Two saddles were found on the path.", "doubts": ["Some of these results are doubtful; see the notes after them."], "values": [{"quantity": "barrier, from the bound molecule to the highest saddle", "eV": {"r²SCAN+rVV10": 0.51, "HSE06-D3(BJ)": 0.59, "optB88-vdW": 0.48, "rev-vdW-DF2": 0.49}, "agreement": "The slab's 4 methods with dispersion span 0.11 eV, or 22% of r²SCAN+rVV10's value."}, {"quantity": "energy of the highest saddle, from the reactants apart", "eV": {"r²SCAN+rVV10": -0.71, "HSE06-D3(BJ)": -0.76, "optB88-vdW": -0.74, "rev-vdW-DF2": -0.6}, "agreement": "The slab's 4 methods with dispersion agree on the sign, and span 0.16 eV, or 23% of r²SCAN+rVV10's value."}, {"quantity": "largest rise to a saddle on the path itself, between the two states that give it in r²SCAN+rVV10", "definition": "The energy of saddle 2 less that of intermediate 1. It's the path's largest rise from a minimum to a later saddle. It isn't that of the equation as written, since other bonds have changed too (in intermediate 1, Si49–O91, Si52–O91 and N73–Mo89 formed, and Mo89–O91 parted).", "eV": {"r²SCAN+rVV10": 1.14, "HSE06-D3(BJ)": 1.21, "optB88-vdW": 1.38, "rev-vdW-DF2": 1.38}, "agreement": "The slab's 4 methods with dispersion span 0.24 eV, or 21% of r²SCAN+rVV10's value."}, {"quantity": "reaction energy with all the products on the surface, from the reactants apart", "eV": {"r²SCAN+rVV10": -2.01, "HSE06-D3(BJ)": -2.41, "optB88-vdW": -1.56, "rev-vdW-DF2": -1.33}, "agreement": "The slab's 4 methods with dispersion agree on the sign, and span 1.08 eV, or 54% of r²SCAN+rVV10's value."}], "notes": ["HSE06-D3(BJ)'s values are less sure, since the program warned of saddle 2 and the path's end (dispersion reference change)."], "states": [{"state": "saddle 1", "is": "a saddle", "energy_eV": -0.71, "lengths_Å": {"H87–O90": 2.68, "Mo89–N86": 2.33, "N86–H87": 1.02}, "angles_deg": {"N86–H87–O90": 88, "H87–N86–Mo89": 103}, "imaginary_wavenumber_per_cm": 199, "bonded_neighbours_Å": {"N86": "H88 1.02, H87 1.02, Si56 1.83, Mo89 2.33", "H87": "N86 1.02", "Mo89": "O90 1.67, O91 1.87, Cl92 2.32, Cl93 2.33, N86 2.33, N73 2.48", "O90": "Mo89 1.67"}, "loewdin_charges_e": {"N86": -0.77, "H87": 0.35, "Mo89": 1.49, "O90": -0.37, "mean of all atoms": 0.04}, "moments_muB": {"cell": 0.0, "Mo89": 0.31}, "gap_eV": {"r²SCAN+rVV10": 0.52, "HSE06-D3(BJ)": 0.89}, "dipole_e_Å": -0.19, "other_bonds_since_the_reactants": "Si49–O91 and N73–Mo89 formed"}, {"state": "the path's end", "is": "a minimum", "energy_eV": -2.01, "lengths_Å": {"H87–O90": 0.97, "Mo89–N86": 2.01, "N86–H87": 3.68}, "bonded_neighbours_Å": {"N86": "H88 1.02, Si56 1.74, Mo89 2.01", "H87": "O90 0.97", "Mo89": "O90 1.89, O91 2.36, N86 2.01, N73 2.33, Cl93 2.32, Cl92 2.45", "O90": "H87 0.97, Mo89 1.89"}, "loewdin_charges_e": {"N86": -0.84, "H87": 0.43, "Mo89": 1.34, "O90": -0.66, "mean of all atoms": 0.04}, "moments_muB": {"cell": 2.0, "Mo89": 1.66, "Cl93": 0.15}, "gap_eV": {"r²SCAN+rVV10": 1.34, "HSE06-D3(BJ)": 2.02}, "dipole_e_Å": -0.48, "other_bonds_since_the_reactants": "Si49–O91, Si52–O91 and N73–Mo89 formed, and Si49–Si52 and Mo89–O91 parted"}], "notes_on_the_results": {"doubts": ["By intermediate 1, Si49–O91, Si52–O91 and N73–Mo89 formed, and Si49–Si52 and Mo89–O91 parted too. The energies include that.", "The total spin changes between intermediate 1 and saddle 2. The crossing between the spin states wasn't calculated, and may lie higher or slow the step.", "At saddle 1 none of the step's own bonds is clearly forming or breaking: each is either well beyond a bond's length or little changed by the unstable mode, in which O91 moves most. So it's either a very loose saddle or that of another motion on the way, such as a group's turning. Values that rest on it are this path's, and a better path may lie lower."]}}, {"sort": "exchange of its Cl with the face's N–H", "equation": "N–H* + MoO₂Cl₂ → N–MoO₂Cl* + HCl", "reacting_bonds": {"where_the_path's_search_began": "at an NH₂ bonded to one Si, with the proton brought to an NH₂ bonded to one Si", "bonds_to_form": ["Mo89–N86"], "bonds_to_break": ["N86–H87", "Mo89–Cl93"], "pairs_that_the_search_drew_together": ["H87–Cl93", "H87–N73"]}, "outcome": "Two saddles were found on the path.", "values": [{"quantity": "barrier, from the bound molecule to the highest saddle", "eV": {"r²SCAN+rVV10": 0.54, "HSE06-D3(BJ)": 0.51, "optB88-vdW": 0.52, "rev-vdW-DF2": 0.48}, "agreement": "The slab's 4 methods with dispersion span 0.06 eV, or 11% of r²SCAN+rVV10's value."}, {"quantity": "energy of the highest saddle, from the reactants apart", "eV": {"r²SCAN+rVV10": -0.68, "HSE06-D3(BJ)": -0.83, "optB88-vdW": -0.7, "rev-vdW-DF2": -0.6}, "agreement": "The slab's 4 methods with dispersion agree on the sign, and span 0.23 eV, or 34% of r²SCAN+rVV10's value."}, {"quantity": "reaction energy with all the products on the surface, from the reactants apart", "eV": {"r²SCAN+rVV10": -0.92, "HSE06-D3(BJ)": -1.15, "optB88-vdW": -0.96, "rev-vdW-DF2": -0.86}, "agreement": "The slab's 4 methods with dispersion agree on the sign, and span 0.29 eV, or 32% of r²SCAN+rVV10's value."}, {"quantity": "reaction energy with the by-product in the gas, from the reactants apart", "eV": {"r²SCAN+rVV10": -0.01, "HSE06-D3(BJ)": -0.22, "optB88-vdW": -0.09, "rev-vdW-DF2": -0.01}, "agreement": "The slab's 4 methods with dispersion agree on the sign, and span 0.21 eV."}, {"quantity": "desorption energy of the by-product, which includes the surface's relaxation afterwards, with no barrier searched for", "eV": {"r²SCAN+rVV10": 0.9, "HSE06-D3(BJ)": 0.93, "optB88-vdW": 0.87, "rev-vdW-DF2": 0.85}, "agreement": "The slab's 4 methods with dispersion agree on the sign, and span 0.08 eV, or 9% of r²SCAN+rVV10's value."}], "states": [{"state": "saddle 1", "is": "a saddle", "energy_eV": -0.68, "lengths_Å": {"Mo89–N86": 2.14, "N86–H87": 1.4, "Mo89–Cl93": 2.38, "H87–Cl93": 3.09, "H87–N73": 1.25}, "angles_deg": {"H87–N86–Mo89": 98, "Cl93–Mo89–N86": 77}, "imaginary_wavenumber_per_cm": 1013, "bonded_neighbours_Å": {"N73": "H74 1.02, H75 1.02, H87 1.25, Si49 1.84", "N86": "H88 1.02, Si56 1.78, Mo89 2.14", "H87": "N73 1.25", "Mo89": "O91 1.70, O90 1.71, N86 2.14, Cl92 2.33, Cl93 2.38", "Cl93": "Mo89 2.38"}, "loewdin_charges_e": {"N73": -0.69, "N86": -0.82, "H87": 0.3, "Mo89": 1.58, "Cl93": -0.41, "mean of all atoms": 0.04}, "gap_eV": {"r²SCAN+rVV10": 1.08, "HSE06-D3(BJ)": 1.69}, "dipole_e_Å": -0.15}, {"state": "the path's end", "is": "a minimum", "energy_eV": -0.92, "lengths_Å": {"Mo89–N86": 1.9, "N86–H87": 3.73, "Mo89–Cl93": 4.42, "H87–Cl93": 1.9, "H87–N73": 1.08}, "bonded_neighbours_Å": {"N73": "H75 1.02, H74 1.03, H87 1.08, Si49 1.87", "N86": "H88 1.06, Si56 1.74, Mo89 1.90", "H87": "N73 1.08", "Mo89": "O90 1.69, O91 1.70, N86 1.90, Cl92 2.29", "Cl93": "none"}, "loewdin_charges_e": {"N73": -0.64, "N86": -0.81, "H87": 0.32, "Mo89": 1.6, "Cl93": -0.58, "mean of all atoms": 0.04}, "gap_eV": {"r²SCAN+rVV10": 1.54, "HSE06-D3(BJ)": 1.98}, "dipole_e_Å": -0.33}, {"state": "the surface after the step", "is": "a minimum", "lengths_Å": {"Mo89–N86": 1.91}, "bonded_neighbours_Å": {"N73": "H74 1.01, H75 1.01, Si49 1.76", "N86": "H88 1.03, Si56 1.77, Mo89 1.91", "Mo89": "O90 1.69, O91 1.70, N86 1.91, Cl92 2.28"}, "loewdin_charges_e": {"N73": -0.84, "N86": -0.8, "Mo89": 1.6, "mean of all atoms": 0.04}, "gap_eV": {"r²SCAN+rVV10": 1.51, "HSE06-D3(BJ)": 1.95}, "band_edges_from_the_vacuum_eV": {"r²SCAN+rVV10": {"highest_filled": -5.01, "lowest_empty": -3.51}, "HSE06-D3(BJ)": {"highest_filled": -5.29, "lowest_empty": -3.33}}, "dipole_e_Å": 0.11}], "notes_on_the_results": {"doubts": ["At its path's end the HCl has given its proton to another atom, so its desorption energy includes its forming again."]}}, {"sort": "addition of the face's Si–H to its oxo ligand", "equation": "Si–H* + MoO₂Cl₂ → Si–(MoO₂Cl₂·H)*", "outcome": "All the structures that it had calculated, on any proposed path, were then linked to their near neighbours. The top that is given is the highest structure on the lowest such chain from the whole molecule to a product of this sort, perhaps at another site. That product is the one given on the surface. Any doubts or notes on a saddle or a path are the first search's.", "doubts": ["Its top is the highest structure on the lowest way through all that DFT's search calculated, and may be no true saddle."], "values": [{"quantity": "barrier, from the bound molecule to the approximate top", "eV": {"r²SCAN+rVV10": 1.0, "HSE06-D3(BJ)": 0.99, "optB88-vdW": 0.9, "rev-vdW-DF2": 0.91}, "agreement": "The slab's 4 methods with dispersion span 0.10 eV, or 10% of r²SCAN+rVV10's value."}, {"quantity": "energy of the approximate top, from the reactants apart", "eV": {"r²SCAN+rVV10": -0.22, "HSE06-D3(BJ)": -0.36, "optB88-vdW": -0.31, "rev-vdW-DF2": -0.17}, "agreement": "The slab's 4 methods with dispersion agree on the sign, and span 0.19 eV, or 86% of r²SCAN+rVV10's value."}, {"quantity": "reaction energy with all the products on the surface, from the reactants apart", "eV": {"r²SCAN+rVV10": -1.35, "HSE06-D3(BJ)": -1.58, "optB88-vdW": -1.34, "rev-vdW-DF2": -1.2}, "agreement": "The slab's 4 methods with dispersion agree on the sign, and span 0.38 eV, or 28% of r²SCAN+rVV10's value."}], "notes": ["HSE06-D3(BJ)'s values are less sure, since the program warned of the products together on the surface (dispersion reference change)."], "states": [{"state": "the approximate top", "lengths_Å": {"H79–Mo89": 1.86, "O91–Si51": 2.4, "Si51–H79": 1.67}, "bonded_neighbours_Å": {"Si51": "H79 1.67, Si46 2.33, Si43 2.35, Si56 2.53, Mo89 2.98", "H79": "Si51 1.67, Mo89 1.86", "Mo89": "O90 1.71, O91 1.73, H79 1.86, Cl93 2.30, Cl92 2.44, N76 2.52, Si51 2.98", "O91": "Mo89 1.73"}, "loewdin_charges_e": {"Si51": 0.25, "H79": -0.11, "Mo89": 1.48, "O91": -0.47, "mean of all atoms": 0.04}, "gap_eV": {"r²SCAN+rVV10": 1.02, "HSE06-D3(BJ)": 1.56}, "dipole_e_Å": 0.02}, {"state": "the products together on the surface", "bonded_neighbours_Å": {"Si51": "O91 1.69, Si43 2.35, Si46 2.36, Si56 2.43", "H79": "Mo89 1.70", "Mo89": "O90 1.70, O91 1.85, H79 1.70, N76 2.26, Cl93 2.33, Cl92 2.46", "O91": "Si51 1.69, Mo89 1.85"}, "loewdin_charges_e": {"Si51": 0.51, "H79": -0.13, "Mo89": 1.46, "O91": -0.63, "mean of all atoms": 0.04}, "gap_eV": {"r²SCAN+rVV10": 0.91, "HSE06-D3(BJ)": 1.49}, "dipole_e_Å": 0.01}]}], "other_sorts_that_were_searched": [{"sort": "exchange of its Cl with the face's Si–H", "equation": "Si–H* + MoO₂Cl₂ → Si–MoO₂Cl* + HCl", "outcome": "The potential ranked it behind those above, so DFT didn't follow it."}, {"sort": "a swap of its Cl for the hydrogen of the face's Si–H", "equation": "Si–H* + MoO₂Cl₂ → Si–Cl* + MoHO₂Cl", "outcome": "The potential ranked it behind those above, so DFT didn't follow it."}], "rates": {"about": "Rates are by transition-state theory, from each named method's energies on r²SCAN+rVV10's structures, with a value for each temperature. The spread is the range of the methods' logarithms. rev-vdW-DF2 and optB88-vdW are close kin, so their agreement shows little. Gases are ideal, with their translation, rigid rotation, symmetry number and spin. Calculated vibrations are r²SCAN+rVV10's harmonic ones, of the whole molecule and of the surface's light atoms that it engages. A small imaginary one counts as real, and any under 50 cm⁻¹ is raised to that. Estimated vibrations come from a rule of ours, which turns a gas's rigid motions into soft vibrations and is fitted to calculated ones, so their prefactors are only typical ones. On 919 calculated states, most of them outside that fit, it misses the free energy's thermal part by 12% on average (about 13-fold in a rate at 280 °C), and by far more with bulky ligands, so it's shifted to match a like calculated state where there is one. Every site is taken to cover 0.2 nm², to match the calculated one, to ignore its neighbours and to trap each molecule that strikes it while it's empty. Desorption follows from that by detailed balance. “At once” marks a constant over kT/h, about 10¹³ s⁻¹, where this theory fails and no spread is given. A reaction's rate is how fast an unreacted site is converted for good, if that were its only reaction. A product can fall back until its by-product leaves, or until a further step uses it up, which is assumed to take a second. Only the time that a site spends unreacted is counted, unless a reaction's note says otherwise, so a rate can exceed that step's. The rate includes the wait for a molecule, so it can't exceed the collisions, and methods that all reach that limit may still differ on the barrier. Tunnelling, other conformers and a weakly bound molecule's free gliding are left out, so the spread isn't the whole error. These are single steps on an ideal face, and not rates of growth.", "celsius": [150, 250, 350, 450], "gas_pressure_Pa": 10, "log10_collisions_with_a_site_per_second": [4.3, 4.2, 4.2, 4.1], "the_whole_molecule": {"vibrations": "calculated", "entropy_of_adsorption_J_per_mol_K_at_250_C_and_1_bar": -208, "desorption": {"log10_prefactor_per_second_at_250_C": 18.9, "arrhenius_activation_energy_eV_at_250_C": {"r²SCAN+rVV10": 1.09, "rev-vdW-DF2": 0.95, "optB88-vdW": 1.08, "HSE06-D3(BJ)": 1.21, "ωB97M-V": 1.16}, "log10_rate_constant_per_second": {"r²SCAN+rVV10": [5.8, 8.3, 10.0, 11.2], "rev-vdW-DF2": [7.5, 9.7, 11.2, 12.2], "optB88-vdW": [5.9, 8.4, 10.1, 11.3], "HSE06-D3(BJ)": [4.4, 7.2, 9.0, 10.4], "ωB97M-V": [5.1, 7.7, 9.5, 10.8], "spread": [3.1, 2.5, 2.2, 1.8]}}, "log10_share_of_sites_taken_if_it_did_not_react": {"r²SCAN+rVV10": [-1.6, -4.1, -5.8, -7.1], "rev-vdW-DF2": [-3.3, -5.5, -7.0, -8.1], "optB88-vdW": [-1.7, -4.2, -5.9, -7.1], "HSE06-D3(BJ)": [-0.4, -3.0, -4.9, -6.2], "ωB97M-V": [-0.9, -3.5, -5.3, -6.6], "spread": [2.9, 2.5, 2.1, 1.9]}}, "reactions": [{"equation": "MoO₂Cl₂ → MoOCl₂* + O*", "note": "An approximate top stands in for its transition state, so its rate is rough. By r²SCAN+rVV10 at 450 °C its product mostly falls back, so its rate rests on the assumed further step, and would be higher if that is quicker.", "vibrations": "calculated and estimated", "over_its_transition_state_from_the_bound_molecule": {"log10_prefactor_per_second_at_250_C": 12.6, "arrhenius_activation_energy_eV_at_250_C": {"r²SCAN+rVV10": 0.5, "rev-vdW-DF2": 0.44, "optB88-vdW": 0.46, "HSE06-D3(BJ)": 0.58}, "log10_rate_constant_per_second": {"r²SCAN+rVV10": [6.6, 7.8, 8.5, 9.1], "rev-vdW-DF2": [7.3, 8.3, 9.0, 9.5], "optB88-vdW": [7.0, 8.1, 8.8, 9.3], "HSE06-D3(BJ)": [5.7, 7.0, 7.9, 8.5], "spread": [1.6, 1.3, 1.1, 1.0]}}, "log10_reverse_rate_constant_per_second": {"r²SCAN+rVV10": [-7.7, -3.8, -1.2, 0.8], "rev-vdW-DF2": [-4.3, -1.1, 1.2, 2.8], "optB88-vdW": [-5.5, -2.0, 0.4, 2.1], "HSE06-D3(BJ)": [-13.3, -8.3, -4.9, -2.5], "spread": [9.0, 7.2, 6.1, 5.3]}, "log10_rate_of_first_reaching_its_product_per_site_per_second": {"r²SCAN+rVV10": [4.2, 3.5, 2.7, 2.0], "rev-vdW-DF2": [3.8, 2.8, 2.0, 1.4], "optB88-vdW": [4.2, 3.7, 2.9, 2.2], "HSE06-D3(BJ)": [4.2, 3.8, 3.0, 2.3], "spread": [0.4, 1.0, 1.0, 0.9]}, "log10_rate_per_site_per_second_if_it_were_the_only_reaction": {"r²SCAN+rVV10": [4.2, 3.5, 2.6, 1.2], "rev-vdW-DF2": [3.8, 2.8, 0.8, -1.3], "optB88-vdW": [4.2, 3.7, 2.4, 0.1], "HSE06-D3(BJ)": [4.2, 3.8, 3.0, 2.3], "spread": [0.4, 1.0, 2.2, 3.6]}}, {"equation": "N–H* + MoO₂Cl₂ → N–MoOCl₂(OH)*", "note": "By r²SCAN+rVV10 at 350 °C its product mostly falls back, so its rate rests on the assumed further step, and would be higher if that is quicker. Its path passes through a minimum at -2.37 eV in r²SCAN+rVV10, and its rate includes the wait there, with another state's vibrations standing in for that minimum's. At 150 °C its product mostly returns to that minimum, so that wait rests on the assumed further step, and would be shorter if that is quicker.", "vibrations": "calculated", "over_its_transition_state_from_the_bound_molecule": {"log10_prefactor_per_second_at_250_C": 12.6, "log10_rate_constant_per_second": {"r²SCAN+rVV10": [6.6, 7.8, 8.5, 9.1], "rev-vdW-DF2": [6.9, 8.0, 8.7, 9.3], "optB88-vdW": [7.0, 8.1, 8.8, 9.3], "HSE06-D3(BJ)": [5.7, 7.0, 7.9, 8.5], "spread": [1.3, 1.1, 0.9, 0.8]}}, "log10_rate_per_site_per_second_if_it_were_the_only_reaction": {"r²SCAN+rVV10": [-3.7, -3.0, -2.4, -2.1], "rev-vdW-DF2": [-7.1, -5.7, -5.0, -5.9], "optB88-vdW": [-6.8, -5.4, -4.5, -4.4], "HSE06-D3(BJ)": [-4.2, -3.4, -2.8, -2.4], "spread": [3.4, 2.7, 2.6, 3.8]}}, {"equation": "N–H* + MoO₂Cl₂ → N–MoO₂Cl* + HCl", "vibrations": "calculated", "over_its_transition_state_from_the_bound_molecule": {"log10_prefactor_per_second_at_250_C": 12.8, "arrhenius_activation_energy_eV_at_250_C": {"r²SCAN+rVV10": 0.44, "rev-vdW-DF2": 0.38, "optB88-vdW": 0.41, "HSE06-D3(BJ)": 0.41}, "log10_rate_constant_per_second": {"r²SCAN+rVV10": [7.6, 8.6, 9.3, 9.8], "rev-vdW-DF2": [8.4, 9.2, 9.8, 10.2], "optB88-vdW": [8.0, 8.9, 9.5, 10.0], "HSE06-D3(BJ)": [8.0, 8.9, 9.6, 10.0], "spread": [0.8, 0.6, 0.5, 0.4]}}, "log10_reverse_rate_constant_per_second": {"r²SCAN+rVV10": [10.2, 10.7, 11.0, 11.2], "rev-vdW-DF2": [10.0, 10.5, 10.8, 11.1], "optB88-vdW": [9.9, 10.4, 10.7, 11.0], "HSE06-D3(BJ)": [9.3, 9.9, 10.3, 10.7], "spread": [0.9, 0.8, 0.7, 0.5]}, "desorption_of_its_by_product": {"log10_prefactor_per_second_at_250_C": 16.6, "arrhenius_activation_energy_eV_at_250_C": {"r²SCAN+rVV10": 0.77, "rev-vdW-DF2": 0.72, "optB88-vdW": 0.74, "HSE06-D3(BJ)": 0.8}, "log10_rate_constant_per_second": {"r²SCAN+rVV10": [7.3, 9.1, 10.3, 11.2], "rev-vdW-DF2": [8.0, 9.6, 10.7, 11.5], "optB88-vdW": [7.7, 9.4, 10.6, 11.4], "HSE06-D3(BJ)": [7.0, 8.8, 10.1, 11.0], "spread": [1.0, 0.8, 0.6, 0.5]}}, "log10_chance_that_a_colliding_molecule_reacts_before_it_leaves": {"r²SCAN+rVV10": [-1.1, -1.3, -1.5, -1.7], "rev-vdW-DF2": [-1.2, -1.4, -1.7, -2.1], "optB88-vdW": [-0.4, -0.7, -1.0, -1.5], "HSE06-D3(BJ)": [0.0, -0.1, -0.3, -0.6], "spread": [1.2, 1.3, 1.4, 1.5]}, "log10_rate_per_site_per_second_if_it_were_the_only_reaction": {"r²SCAN+rVV10": [3.1, 2.9, 2.7, 2.4], "rev-vdW-DF2": [3.1, 2.8, 2.5, 2.0], "optB88-vdW": [3.9, 3.6, 3.2, 2.7], "HSE06-D3(BJ)": [4.2, 4.1, 3.9, 3.5], "spread": [1.1, 1.3, 1.4, 1.5]}}, {"equation": "Si–H* + MoO₂Cl₂ → Si–(MoO₂Cl₂·H)*", "note": "An approximate top stands in for its transition state, so its rate is rough. By r²SCAN+rVV10 at 250 °C its product mostly falls back, so its rate rests on the assumed further step, and would be higher if that is quicker.", "vibrations": "calculated", "over_its_transition_state_from_the_bound_molecule": {"log10_prefactor_per_second_at_250_C": 13.2, "log10_rate_constant_per_second": {"r²SCAN+rVV10": [1.6, 3.8, 5.4, 6.4], "rev-vdW-DF2": [2.7, 4.7, 6.1, 7.1], "optB88-vdW": [2.8, 4.8, 6.1, 7.1], "HSE06-D3(BJ)": [1.8, 4.0, 5.5, 6.5], "spread": [1.2, 1.0, 0.7, 0.7]}}, "log10_rate_per_site_per_second_if_it_were_the_only_reaction": {"r²SCAN+rVV10": [-0.3, -2.9, -4.8, -6.2], "rev-vdW-DF2": [-1.8, -4.3, -6.0, -7.2], "optB88-vdW": [-0.2, -3.0, -4.9, -6.3], "HSE06-D3(BJ)": [1.4, -0.7, -3.0, -4.6], "spread": [3.2, 3.6, 3.0, 2.6]}}]}, "notes_on_the_results": {"doubts": ["D3's coefficients for Mo switch near these structures, by a step of about 0.11 eV for each such atom, so HSE06-D3(BJ)'s values are less sure."]}, "run_times": ["placing of the adsorbate's starts, by geometry alone: 3 s on 4 vCPUs (AMD EPYC).", "relaxations with a learned potential, and not DFT, 2 runs (93 atoms): 1 to 33 s each on one shared H100.", "anneals by molecular dynamics, and relaxations with a learned potential, and not DFT, 5 runs (91 to 93 atoms): 31 to 87 s each on one shared H100.", "search for poses with the learned potential PET-MAD-S 1.6.0 and D3 (93 atoms): 1,368 s on 16 vCPUs (AMD EPYC).", "r²SCAN+rVV10 relaxation, with the learned potential PET-MAD choosing the steps, 18 runs (88 to 93 atoms): 52 to 277 s each on 16 vCPUs (AMD EPYC, Intel Xeon).", "r²SCAN+rVV10 single point, with a search for lower electronic states, 36 runs (88 to 93 atoms): 57 to 770 s each on 16 vCPUs (AMD EPYC, Intel Xeon).", "r²SCAN+rVV10 relaxation of a molecule in the DFT code, with the learned potential PET-MAD choosing the steps, 2 runs (2 to 5 atoms): 22 to 32 s each on 8 vCPUs (AMD EPYC, Intel Xeon).", "r²SCAN+rVV10 single point of a molecule in the DFT code, with a search for lower electronic states, 2 runs (2 to 5 atoms): 33 s each on 8 vCPUs (AMD EPYC, Intel Xeon).", "search for the step's paths with the learned potential PET-MAD and D3(BJ), 5 runs (93 atoms): 1,859 to 4,076 s each on 16 vCPUs (AMD EPYC, Intel Xeon).", "first guesses at the step's saddles with the learned potential PET-MAD and D3(BJ), 5 runs (93 atoms): 319 to 504 s each on 16 vCPUs (AMD EPYC, Intel Xeon).", "searches for saddles and their ends with a learned potential, and not DFT, 15 runs (93 atoms): 12 to 473 s each on one shared H100.", "turning groups about their bonds, with no energies, 5 runs: 2 to 5 s each on 4 vCPUs (AMD EPYC, Intel Xeon).", "checks of the proposed structures with the learned potential PET-MAD and D3(BJ), 5 runs (93 atoms): 103 to 255 s each on 8 vCPUs (Intel Xeon).", "r²SCAN+rVV10 search for saddles and their ends in the DFT code, with the learned potential PET-MAD choosing the steps, 6 runs (93 atoms): 794 to 20,597 s each on 32 vCPUs (AMD EPYC, Intel Xeon).", "rev-vdW-DF2 single point of a molecule in the DFT code, with a search for lower electronic states, 2 runs (2 to 5 atoms): 16 to 33 s each on 8 vCPUs (AMD EPYC, Intel Xeon).", "optB88-vdW single point of a molecule in the DFT code, with a search for lower electronic states, 2 runs (2 to 5 atoms): 15 to 32 s each on 8 vCPUs (AMD EPYC, Intel Xeon).", "HSE06-D3(BJ) single point of a molecule in the DFT code, with a search for lower electronic states, 2 runs (2 to 5 atoms): 23 to 24 s each on 8 vCPUs (AMD EPYC, Intel Xeon).", "rev-vdW-DF2 single point, with a search for lower electronic states, 6 runs (88 to 93 atoms): 93 to 314 s each on 16 vCPUs (AMD EPYC, Intel Xeon).", "optB88-vdW single point, with a search for lower electronic states, 6 runs (88 to 93 atoms): 101 to 231 s each on 16 vCPUs (AMD EPYC, Intel Xeon).", "HSE06-D3(BJ) single point, with a search for lower electronic states, 6 runs (88 to 93 atoms): 408 to 861 s each on 16 vCPUs (AMD EPYC, Intel Xeon).", "rev-vdW-DF2 single points on 3 structures in the DFT code, with a search for lower electronic states (93 atoms): 467 s on 16 vCPUs (Intel Xeon).", "optB88-vdW single points on 3 structures in the DFT code, with a search for lower electronic states (93 atoms): 277 s on 16 vCPUs (AMD EPYC).", "HSE06-D3(BJ) single points on 3 structures in the DFT code, with a search for lower electronic states (93 atoms): 2,830 s on 16 vCPUs (Intel Xeon).", "rev-vdW-DF2 single points on 5 structures in the DFT code, with a search for lower electronic states, 2 runs (93 atoms): 361 to 660 s each on 16 vCPUs (AMD EPYC, Intel Xeon).", "optB88-vdW single points on 5 structures in the DFT code, with a search for lower electronic states, 2 runs (93 atoms): 602 to 1,001 s each on 16 vCPUs (AMD EPYC, Intel Xeon).", "HSE06-D3(BJ) single points on 5 structures in the DFT code, with a search for lower electronic states, 2 runs (93 atoms): 3,049 to 6,026 s each on 16 vCPUs (Intel Xeon).", "r²SCAN+rVV10 search for saddles and their ends in the DFT code, with the learned potential PET-MAD choosing the steps, 4 runs (93 atoms): 1,235 to 4,447 s each on 16 vCPUs (AMD EPYC, Intel Xeon).", "rev-vdW-DF2 single points on 4 structures in the DFT code, with a search for lower electronic states (93 atoms): 815 s on 16 vCPUs (AMD EPYC).", "optB88-vdW single points on 4 structures in the DFT code, with a search for lower electronic states (93 atoms): 2,223 s on 16 vCPUs (Intel Xeon).", "HSE06-D3(BJ) single points on 4 structures in the DFT code, with a search for lower electronic states (93 atoms): 6,762 s on 16 vCPUs (Intel Xeon).", "r²SCAN+rVV10 force constants by finite differences in the DFT code, 16 runs (88 to 93 atoms): 471 to 2,160 s each on 16 vCPUs (AMD EPYC, Intel Xeon).", "r²SCAN+rVV10 force constants by finite differences in the DFT code, 2 runs (2 to 5 atoms): 39 to 143 s each on 8 vCPUs (AMD EPYC, Intel Xeon).", "ωB97M-V single point, with a search for lower electronic states, 2 runs (88 to 93 atoms): 1,786 to 2,288 s each on 16 vCPUs (Intel Xeon).", "ωB97M-V single point of a molecule in the DFT code, with a search for lower electronic states (5 atoms): 38 s on 8 vCPUs (AMD EPYC)."]}